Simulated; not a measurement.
{"formula": "MgZr4Pd", "space_group": "P4/mmm", "property": "Bader charges", "method": {"name": "r²SCAN, with Bader's analysis of the density", "program": "our DFT code", "known_error": "In our tests on over 100 crystals, our DFT code's and VASP's mean charges of an element differed by 0.01 e in the median, and by about 0.3 e at most, in perchlorates, where our DFT code's match a calculation with all the electrons."}, "notes": ["A Bader charge is not an oxidation state: in a salt it's usually smaller, and in an alloy it also counts how the atoms share the space.", "Our own script averages the atoms' charges, and gives any maximum of the density on a bond between two like atoms of a non-metal or metalloid to those atoms.", "Electrons between the atoms, as in an electride, count as an atom's unless the density has a maximum there."], "caution": "Some of these results are doubtful; see the notes after them.", "structure": {"cell": {"a": 3.304, "c": 11.851}, "sites": [["Mg", "1a", 0, 0, 0], ["Zr", "2g", 0, 0, 0.3543], ["Zr", "2h", 0.5, 0.5, 0.1798], ["Pd", "1d", 0.5, 0.5, 0.5]], "relaxed_in": "r²SCAN", "starting_structure": "a calculated one from the Alexandria database"}, "values": {"mean_charges_e": {"Mg": 1.05, "Zr": null, "Pd": -1.57}, "mean_basin_volumes_Å3": {"Mg": 10.3, "Zr": 23.2, "Pd": 23.6}, "electrons_outside_the_atoms_per_formula_unit": null}, "ground_state": {"method": "r²SCAN", "program": "our DFT code", "energy_above_hull_meV_per_atom": 24, "magnetic_order": "none"}, "notes_on_the_results": {"notes": ["The density has maxima away from the nuclei, whose 0.48 electrons per formula unit belong to no atom.", "Some are so faint that a small change of the density could remove them. Zr has +0.25 e with them and about +0.13 without, so its charge is not settled.", "The basins leave out 2% of the cell, where the density is under 0.001 electrons per bohr³ or belongs to no atom."]}, "run_times": {"this_property": ["Our DFT code, r²SCAN single point with Bader charges (6 atoms, 726 k-points): 28 s on 4 vCPUs (AMD EPYC)."]}}